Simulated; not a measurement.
{"formula": "LaNbMnGe2", "space_group": "I-4m2", "property": "optical response and colour of a metal", "method": {"name": "r²SCAN", "program": "dft", "known_error": "In our tests on 21 metals, its reflectance near 633 nm missed the measured one by 4 percentage points in the median, but by 19 to 28 in copper, TiN and AuAl₂, and in an earlier test by 38 in VN."}, "notes": ["The spectrum is that of independent particles, without local fields or spin–orbit coupling. The free electrons' damping isn't calculated, but taken as 0.1 eV. The transitions between bands are smeared by 0.1 eV, and their lifetimes, which would smooth peaks and dips, are left out.", "A reflectance is a flat surface's at normal incidence, and the colour is that of its mirror reflection in daylight. They and ε are means over polarisations. The film is free-standing and has that mean ε, and the sunlight is AM1.5G. The sphere is far smaller than the wavelength, and a value for a range is a mean over photon energy. The dip is the lowest clear local minimum from 390 to 750 nm, and its place is only rough.", "These are the figures of the magnetic order that is given, and can change much with that order. The plasma energy and colour can be far off if the moments are false. r²SCAN misplaces the f levels of La, so the transitions from or to them are unreliable.", "The lowest plasmon is taken as the first energy at which ε₁ rises through zero with an ε₂ under 2, or under 5 if that zero is sharp. The strongest peak of energy loss can lie far higher. Over 8 eV ε₁ often grazes zero, so the plasmon can be many eV wide, and another zero could have counted. Its energy hasn't been tested against measurement.", "The remaining notes are on the crystal's structure and ground state.", "r²SCAN can give a metal moments that are too large, or that the real one lacks, and can choose the wrong order."], "values": {"unscreened_plasma_energy_of_free_electrons_eV": 2.13, "least_unscreened_plasma_energy_over_polarisations_eV": 2.02, "polarisation_of_plasmon_and_onset": "none, as they are those of the mean ε", "lowest_plasmon_eV": 15.27, "interband_onset_eV": null, "reflectance_percent": {"450 nm": 45, "550 nm": 50, "633 nm": 47, "650 nm": 46}, "permittivity_at_633_nm": {"ε1": 9.5, "ε2": 18}, "dip_in_reflectance": {"wavelength_nm": 670, "reflectance_percent": 46}, "interband_ε2": {"0.5 eV": 46, "0.75 eV": 33, "1 eV": 22, "1.25 eV": 22, "1.5 eV": 20, "2 eV": 19, "3 eV": 13, "5 eV": 10}, "colour_CIELAB": {"L*": 75, "a*": -2, "b*": 5, "C*": 5}, "sunlight_absorbed_by_an_opaque_piece_percent": 51, "daylight_through_a_10_nm_film_percent": 24, "width_of_hyperbolic_range_eV": 0.0, "absorption_of_a_small_sphere_in_water_um2_per_um3": {"400 to 700 nm": 14, "700 to 1350 nm": 5.2}, "mean_interband_ε2_from_800_to_2500_nm": 27}, "structure": {"cell": {"a": 4.143, "c": 11.917}, "sites": [["La", "2a", 0, 0, 0], ["Nb", "2c", 0, 0.5, 0.25], ["Mn", "2d", 0, 0.5, 0.75], ["Ge", "4e", 0, 0, 0.3857]], "relaxed_in": "r²SCAN", "starting_structure": "a calculated one from the Alexandria database"}, "ground_state": {"method": "r²SCAN", "program": "dft", "energy_above_hull_meV_per_atom": 83, "magnetic_order": "ferromagnetic"}, "notes_on_the_results": {"notes": ["The free electrons' plasma energy is 2.13 eV (2.2 across c and 2.0 along c). The mean ε₁ first rises through zero at 0.26 eV, but with an ε₂ of 52 that is too damped to count as a plasmon. The lowest zero that is sharp, or has little loss, is the plasmon at 15.27 eV.", "Up to 8 eV, the mean ε₂ of the transitions between bands has local peaks of 46 at 0.5 eV and 13 at 4.2 eV. It is already over 1 at 0.3 eV, the lowest energy that is looked at, so no onset is given. A clear window, in which it stays under 1 just above the plasmon, is looked for only where the plasmon lies under 5 eV.", "The absorption of a small sphere of it in water has no strong, clear peak between 0.5 and 5 eV, but rises to 49 μm² per μm³ by 5 eV. The sphere's plasmon needs ε₁ near −3.5 and a small ε₂.", "From 4.27 eV to 4.62 eV, ε₁ is negative for one polarisation and positive for another, and that is the widest of several such stretches. But to count as hyperbolic it has to be larger in size than ε₂ in both, and no such range is 0.05 eV wide. Within that stretch it comes nearest at 4.36 eV, where ε is 0.79 + 12i across c and −1.0 + 14i along c."]}, "run_times": {"this_property": ["r²SCAN single point with independent-particle optics (5 atoms, 1,152 k-points, 288-point k-mesh for the optics, 87 bands, k·p interpolation between the k-points, spin-polarised): 60 s on 4 vCPUs (AMD EPYC)."]}}